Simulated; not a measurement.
{"formula": "CrSb(SeO3)4", "space_group": "P2_1/c", "property": "relaxed structure and formation energy", "method": {"name": "r²SCAN+U (U = 1 eV on Cr)", "program": "dft", "known_error": "On oxides and halides with a U in our tests, it missed measured formation enthalpies by 0.03 eV per atom and volumes by 1% on average. Its competing phases and elements may have used any of our builds. Put on one zero, their energies agreed within 0.13 meV per atom in nine of ten, but about one magnetic run in fifty ended in another state."}, "notes": ["A learned potential took the relaxation's first steps, and DFT finished it. No distortion of lower symmetry was looked for, except any that an order of spins or orbitals brings, so the crystal may be unstable against one.", "The values with spin–orbit coupling rest on a further run, with no atom moved and the spins started along c. All the others leave it out.", "The hull is built from a list of measured and predicted phases of these elements, in the same method. Most of those were relaxed by a learned potential and then loosely by DFT, which in a few left the potential's cell as it was.", "The energies of the metals with a U, and of O₂, F₂ and Cl₂, each have a shift that is fitted to measured formation enthalpies.", "A label such as Se1 counts that element's sites, in the structure's order.", "Our list of phases has no other structure of this formula, so none was compared.", "In our tests on oxides, the gap in r²SCAN with a U missed measured ones by 0.5 eV on average, and was about as often too wide as too narrow.", "r²SCAN+U can choose the wrong magnetic order, or give one to a crystal that really has none."], "values": {"formation_energy_eV_per_atom": -1.236, "energy_above_hull_meV_per_atom": 0, "band_gap_eV": 2.73, "gap_is_direct": false, "least_direct_gap_eV": 2.77, "density_g_per_cm3": 4.36, "volume_Å3_per_atom": 14.41, "magnetic_order": "antiferromagnetic", "kind_of_order_is_decided_in_this_method": true, "net_moment_μB_per_formula_unit": 0.0, "formation_energy_with_spin_orbit_eV_per_atom": -1.232, "band_gap_with_spin_orbit_eV": 2.73, "dimensions_of_bonding": 3, "is_polar": false, "nearest_neighbours_Å": {"Se–O": 1.66, "Sb–O": 1.96, "Cr–O": 1.97}, "neighbours": {"Cr": "6 O (2 at 1.97 and 4 at 1.98 Å) [CrO₆ octahedron]", "Sb": "6 O (2 at 1.96 and 4 at 1.99 Å) [SbO₆ octahedron]", "Se1 and Se2": "3 O at 1.66 to 1.78 Å [SeO₃ trigonal pyramid]", "O1, O2 and O3": "1 Se at 1.66 to 1.68 Å and 1 Cr at 1.97 to 1.98 Å (Se–O–Cr 122 to 126°)", "O4, O5 and O6": "1 Se at 1.74 to 1.78 Å and 1 Sb at 1.96 to 1.99 Å (Se–O–Sb 125 to 128°)"}, "lowest_mixture_of_other_formulas": [{"formula": "SeO2", "space_group": "P4_2/mbc", "share_of_atoms": 0.667, "formation_energy_eV_per_atom": -0.803, "structure_is_from": "the Materials Project"}, {"formula": "CrSbO4", "space_group": "I4_1md", "share_of_atoms": 0.333, "formation_energy_eV_per_atom": -1.996, "structure_is_by_analogy": true}], "energy_above_that_mixture_meV_per_atom": -35}, "structure": {"cell": {"a": 7.985, "b": 8.073, "c": 8.048, "beta": 90.57}, "sites": [["Cr", "2a", 0, 0, 0], ["Sb", "2d", 0.5, 0, 0.5], ["Se", "4e", 0.1571, 0.1714, 0.3272], ["Se", "4e", 0.3219, 0.6657, 0.337], ["O", "4e", 0.0222, 0.0351, 0.2414], ["O", "4e", 0.0334, 0.2405, 0.9696], ["O", "4e", 0.2446, 0.5363, 0.4775], ["O", "4e", 0.2582, 0.0266, 0.4622], ["O", "4e", 0.4614, 0.5301, 0.2425], ["O", "4e", 0.4745, 0.7422, 0.9642]], "relaxed_in": "r²SCAN+U (U = 1 eV on Cr)", "before_relaxation": {"source": "a guess, made by putting other elements into another crystal's structure, and relaxing or resizing it with learned potentials", "space_group": "P2_1/c", "cell": {"a": 8.074, "b": 8.135, "c": 8.14, "beta": 90.56}, "sites": [["Cr", "2a", 0, 0, 0], ["Sb", "2d", 0.5, 0, 0.5], ["Se", "4e", 0.1635, 0.1765, 0.3224], ["Se", "4e", 0.3165, 0.6716, 0.3297], ["O", "4e", 0.0297, 0.0412, 0.2371], ["O", "4e", 0.0366, 0.2361, 0.9599], ["O", "4e", 0.2397, 0.5445, 0.4709], ["O", "4e", 0.2613, 0.0348, 0.4608], ["O", "4e", 0.4533, 0.5334, 0.238], ["O", "4e", 0.4701, 0.7385, 0.9544]]}}, "notes_on_the_results": {"notes": ["Through its 6 O, Cr shares corners with 6 Se. Through its 6 O, Sb shares corners with 6 Se. Through its 3 O, Se1 shares corners with 2 Cr and 1 Sb. Through its 3 O, Se2 shares corners with 1 Cr and 2 Sb.", "The formation energy is relative to Cr's fitted energy, rhombohedral Sb, trigonal Se and O₂'s fitted energy.", "The relaxed crystal is itself among the listed phases, one built by analogy with a form of VSbSe₄O₁₂.", "Occupations of the d shells' natural orbitals, out of 1 for each spin, with U = 1 eV on Cr: Cr, majority 0.97 × 3, 0.29, 0.28 and minority 0.23 × 2, 0.09, 0.08 × 2.", "The band gap is indirect, from the zone-boundary point k = (0, 0, 0.5) to Γ. The least direct gap lies at Γ. Here k is in the reciprocal axes of the conventional cell."]}, "run_times": {"relaxation_and_ground_state": ["The learned potential PET-OMat, first guess at the structure, which DFT may not use (36 atoms): 20 s on 4 vCPUs (Intel Xeon).", "r²SCAN+U single point, 11 runs: from 7 s (36 atoms, 3×3×3 k-mesh, light settings) to 49 s (36 atoms, 90 k-points, spin-polarised) on 16 vCPUs, summing to 3.6 min.", "r²SCAN+U relaxation (36 atoms, 3×3×3 k-mesh, spin-polarised, 8 steps): 37 s on 16 vCPUs (AMD EPYC).", "r²SCAN+U single point with band energies, 3 runs (36 atoms, spin-polarised): from 22 s (16 k-points, bands at 11 k-points) to 90 s (90 k-points, bands at 79 k-points) on 16 vCPUs (AMD EPYC), summing to 3.2 min.", "r²SCAN+U+SOC single point with band energies (36 atoms, 16 k-points, bands at 11 k-points): 58 s on 16 vCPUs (Intel Xeon).", "Together these used 2.3 vCPU-hours."]}}